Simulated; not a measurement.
{"formula": "Sc7Ru2Te2", "space_group": "Imm2", "property": "orbital make-up of the electronic states", "method": {"name": "r²SCAN, with Löwdin's projections of the states", "program": "our DFT code", "known_error": "In our tests on 61 crystals, our DFT code and VASP agreed within 0.05 eV on a centre and 1 point on a share nine times in ten, but another choice of orbitals often changes a share by 10 to 60% of itself, and typically moves a centre by 0.1 eV, or by 0.3 for an early metal's d and 0.7 for a metal's p."}, "notes": ["Our DFT code projects the states on free atoms' orbitals, made orthogonal by Löwdin's method, and our own script averages over energy, so counts and shares are approximate.", "A shell's centre is the mean energy of the middle 80% of its filled states, over all its element's atoms, and its marks are the means around their 10% and 90% points. Its count includes its share of the bonds, so a formally empty shell has one too.", "Energies are from the Fermi level, and states are counted down to −12 eV, or −17 for Sc 3d, Te 5s and Te 5p. A shell may have gaps between its marks, so its centre is a mean and needn't be a level. Weight in a distant band can pull a mark far out, and the centre too.", "Densities of states are of both spins, and are converged to about 5%, except beside narrow peaks and in dips. Those at the Fermi level are averaged over about 0.1 eV, so beside a steep edge they take in its tail.", "The rest of the states lies in shells that aren't named, such as most elements' outer s, or in no orbital, as between the atoms. Most metals' empty p shells aren't projected on, so their neighbours' counts and shares take in part of that weight.", "The d shell of Sc is wide enough to take in part of the neighbours' states, so its weight in the filled states and at the Fermi level can be too high.", "These states are calculated without spin–orbit coupling, which would split Te 5p.", "The remaining notes are on the crystal's structure and ground state.", "r²SCAN can give a metal moments that are too large, or that the real one lacks, and can choose the wrong order."], "caution": "The crystal's structure or ground state is in some doubt; see the notes after the results.", "values": {"filled_shells": {"Sc 3d": {"electrons_per_atom": 1.8, "centre_eV": -1.75, "lower_mark_eV": -4.1, "upper_mark_eV": -0.3}, "Ru 4d": {"electrons_per_atom": 7.6, "centre_eV": -2.15, "lower_mark_eV": -2.9, "upper_mark_eV": -1.4}, "Te 5s": {"electrons_per_atom": 1.7, "centre_eV": -12.46, "lower_mark_eV": -13.0, "upper_mark_eV": -10.4}, "Te 5p": {"electrons_per_atom": 4.6, "centre_eV": -4.19, "lower_mark_eV": -5.6, "upper_mark_eV": -2.1}}, "states_at_the_fermi_level_per_eV_per_atom": 0.54, "mean_states_per_eV_per_atom_in_ranges_from_the_fermi_level": {"−1.5 to 0 eV": 0.58, "−0.3 to 0 eV": 0.65, "0 to 0.3 eV": 0.69, "0 to 1.5 eV": 0.95}, "shares_at_the_fermi_level_percent": {"Sc 3d": 71, "Ru 4d": 9, "Te 5p": 2, "the rest": 18}, "states_at_the_fermi_level_per_eV_per_atom_of_its_element": {"Sc 3d": 0.6, "Ru 4d": 0.27, "Te 5s": 0.007, "Te 5p": 0.07}}, "structure": {"cell": {"a": 3.769, "b": 14.821, "c": 8.661}, "sites": [["Sc", "2a", 0, 0, 0], ["Sc", "4d", 0, 0.1358, 0.4121], ["Sc", "4d", 0, 0.3165, 0.6272], ["Sc", "4d", 0, 0.3469, 0.2557], ["Ru", "4d", 0, 0.2372, 0.9377], ["Te", "2a", 0, 0, 0.6635], ["Te", "2b", 0, 0.5, 0.7612]], "relaxed_in": "r²SCAN", "starting_structure": "a calculated one, made by putting other elements into a structure from the Materials Project or the Crystallography Open Database and relaxing it with the learned potential PET-OMat"}, "ground_state": {"method": "r²SCAN", "program": "our DFT code", "energy_above_hull_meV_per_atom": 21, "magnetic_order": "antiferromagnetic", "kind_of_order_is_decided_in_this_method": false}, "notes_on_the_results": {"notes": ["Within 1.5 eV of the Fermi level the density of states, per eV and atom and averaged over about 0.1 eV, is highest (1.31) at +1.00 eV. Within 1.5 eV of the Fermi level it is lowest (0.31) at −1.15 eV.", "The remaining notes are on the crystal's structure and ground state.", "The magnetic order is undecided, since the lowest states are too close to rank with confidence."]}, "run_times": {"this_property": ["Our DFT code, r²SCAN single point with density of states (22 atoms, 10×10×10 k-mesh, 18×18×18 k-mesh for the density of states, spin-polarised): 26 min on 32 vCPUs (AMD EPYC)."]}}